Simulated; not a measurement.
{"title": "A matched pair for the selective deposition of Mo: MoO₂Cl₂, with triazole as the inhibitor, on Mo(110) and on Si₃N₄", "precursor": "MoO₂Cl₂ [dichlorodioxomolybdenum]", "inhibitor": "triazole [1,2,4-triazole]", "co-reactant": "H₂ [hydrogen]", "series": ["Selective deposition: MoO₂Cl₂ [dichlorodioxomolybdenum], after each inhibitor, on two surfaces. The first is bare Mo(110), and the second is amorphous Si₃N₄ with 4.3 NH₂ and 4.3 NH per nm²"], "method": "Plane-wave PAW DFT, on periodic slabs. Learned potentials quenched any glass and proposed the poses and paths, and r²SCAN+rVV10 refined the lowest, so it gives the structures, bond lengths and charges. The other functionals' energies are single points on those structures, with hybrids only where the slab has a gap. A lower pose or path may exist, and only a few sorts of first reaction were searched. On a layer those were up to three sorts at what is left of the surface, and one attack on the inhibitor.", "known_errors": "Such calculations failed our test of whether they predict a measured selectivity. A kinetic rule, which we fixed beforehand, turned their energies into a call of growth on one surface, on the other, or with no selectivity. It was right for 22 of 50 published cases (44%), where always saying “no selectivity” is right for 25. Of the 25 selective cases it got 6 and had 3 backwards, and it called 9 of the other 25 selective. Where all the functionals agreed it was right for 19 of 38. On 24 further cases it got 11, as does that same guess. This tests the slabs, the energies and that rule together, and says nothing of any one energy's accuracy. The simpler comparisons of rates that are given here weren't tested themselves, and neither they nor the methods' agreement should be read as a forecast of whether or where a film grows. Each surface is one small, ideal patch, which is taken to stay as it is. A rate is that of the most reactive site that was found, however scarce, so a face with few such sites can seem as reactive as one with many. Steps, grain boundaries, dirt, later reactions, the precursor's decomposition in the gas and the growth of nuclei are left out, so a ratio of first steps' rates isn't a film's selectivity. This method's transition states missed our check against measurements: r²SCAN+rVV10 put 18 of 19, mostly of small molecules on silicon and metals, lower against the gas than experiments do, and was off by 0.38 eV on average (76% of their mean size, or 3.7 decades in a rate at 250 °C), and rev-vdW-DF2 by 0.30 eV (59%). A second check judged r²SCAN+rVV10's mean errors by pass marks that we fixed beforehand. Its measurements are mostly of small molecules, and its desorptions mostly of weakly bound ones, near 200 K. The 55 free-energy barriers to desorption from metals were 22% off, mostly too high, which passes, but is no better than guessing one value for all (rev-vdW-DF2 was 30% off, mostly too low, and misses). Without Au and Ag r²SCAN+rVV10's error is 32%, which would miss. The 31 on bare oxides and graphite were 18% off, which passes (rev-vdW-DF2 was 29% off, and misses). The 20 prefactors of desorption were 1.5 decades off, mostly too high, which only just passes, but is no better than guessing one value for all. The 16 free-energy barriers to a first reaction on metals were 26% off, mostly too low, which misses (rev-vdW-DF2 was 26% off, mostly too low, and misses). The 14 free-energy barriers to a layer's decomposition on metals were 51% off, mostly too high, which misses, and is no better than guessing one value for all (rev-vdW-DF2 was 50% off, and misses). The worst was four times too high, in a perfect layer that left its fragments no free site, and 3 more layers gave no value. The 10 chances that a precursor reacts at a collision were 4.2 decades off, too high in 8, which misses, and is no better than guessing one value for all (rev-vdW-DF2 was 4.0 decades off, too high in 8, and misses). About half of those references are our estimates from the dose that saturates a face, whereas the calculation is for its best site. The 12 chances that H₂ or CH₄ reacts at a collision with a metal were 1.6 decades off, too high in 12, which passes (rev-vdW-DF2 was 1.0 decades off, too high in 10, and passes). The 43 full layers' densities were 27% off, which misses. On metals the outcome was right for 42 of 43 molecules that react on heating, and 18 of 27 that leave whole, which misses. Another 5 of its slowest cases hadn't ended. No rate was checked for a precursor of Mo, Ru or Hf, on a native oxide, or for any precursor on a layer. The Si₃N₄ slab isn't in its lowest form. The values here count from the slab as it was prepared, unless they say otherwise.", "definitions": "Energies are electronic ones, in eV, with no zero-point term. A binding energy, a top and a reaction energy count from the surface and the molecule apart, and are negative where they lie lower. A reaction's top is its highest saddle, or what stands in for one, and its products may lie higher still. Its barrier is that top above the whole molecule's bound state, as it's given. No barrier was searched between that state and the gas or a path's start, so the desorption barrier is taken as the binding's size. A reaction's values are those of the site where its path was followed, and its product may lie lower at another. A table of the fastest reaction's rates takes each method's own fastest at each temperature. But on a layer each reaction's way in from the gas was followed too, and gives the top where it's the harder step. A layer's loss counts from the intact layer, with any co-reactant apart. It's that of one of the better-held molecules, so a weaker one may go sooner, and the last ones later. A method that has no value for it is given r²SCAN+rVV10's in the fates. Those and the uptakes are a freshly dosed layer's, before any co-reactant. A star marks what is bound to the surface, and ·H a molecule or ligand that has taken up a hydrogen.", "rates": {"about": "Rates are by transition-state theory, from each named method's energies on r²SCAN+rVV10's structures, with a value for each temperature. The spread is the range of the methods' logarithms. rev-vdW-DF2 and optB88-vdW are close kin, so their agreement shows little. Gases are ideal, with their translation, rigid rotation, symmetry number and spin. Calculated vibrations are r²SCAN+rVV10's harmonic ones, of the whole molecule and of the surface's light atoms that it engages. A small imaginary one counts as real, and any under 50 cm⁻¹ is raised to that. Vibrations from the clean face are r²SCAN+rVV10's harmonic ones for the same sort of state without the inhibitor, so they leave out any entropy that crowding takes. Estimated vibrations come from a rule of ours, which turns a gas's rigid motions into soft vibrations and is fitted to calculated ones, so their prefactors are only typical ones. On 919 calculated states, most of them outside that fit, it misses the free energy's thermal part by 12% on average (about 13-fold in a rate at 280 °C), and by far more with bulky ligands, so it's shifted to match a like calculated state where there is one. Every site is taken to cover 0.2 nm², to match the calculated one, to ignore its neighbours and to trap each molecule that strikes it while it's empty. Desorption follows from that by detailed balance. “At once” marks a constant over kT/h, about 10¹³ s⁻¹, where this theory fails and no spread is given. A reaction's rate is how fast an unreacted site is converted for good, if that were its only reaction. A product can fall back until its by-product leaves, or until a further step uses it up, which is assumed to take a second. Only the time that a site spends unreacted is counted, so a rate can exceed that step's. A reaction with no barrier, whose product lies below the bound molecule, is taken straight from the gas, with no wait as that molecule, so its rate is an upper limit. A layer's group that leaves as a molecule counts as lost only once it's in the gas. An H atom that splits off an arriving molecule on a metal is assumed not to return. The rate includes the wait for a molecule, so it can't exceed the collisions, and methods that all reach that limit may still differ on the barrier. Tunnelling, other conformers and a weakly bound molecule's free gliding are left out, so the spread isn't the whole error. These are single steps on an ideal face, and not rates of growth.", "celsius": [250, 400, 550], "pressures_Pa": {"precursor": 10, "inhibitor": 100, "co-reactant": 100}}, "surfaces": {"Mo(110)": {"is": "bare Mo(110)", "work_function_eV": {"r²SCAN+rVV10": 4.74}}, "Si₃N₄": {"is": "amorphous Si₃N₄ with 4.3 NH₂ and 4.3 NH per nm²", "note": "This is one patch of 1.2 nm² of one glass, whose sites differ from each other and from other patches'. Its top has tetrahedra that share an edge, which may be unusually reactive.", "slab's_band_edges_from_the_vacuum_eV": {"r²SCAN+rVV10": {"highest_filled": -4.53, "lowest_empty": -0.76}, "HSE06-D3(BJ)": {"highest_filled": -5.15, "lowest_empty": -0.75}}}}, "precursor_on_the_clean_surfaces": {"Mo(110)": {"cell": "1.12 nm², 64 atoms before the gas, 3×3 k-points and 540 eV", "doubts": ["Some of these results are doubtful; see the notes after them."], "whole_molecule": {"held_by": "4 bonds between its Mo and the face's Mo, 4 bonds between its O and the face's Mo and 5 bonds between its Cl and the face's Mo", "shortest_distances_Å": {"its Mo to the face's Mo": 2.39, "its O to the face's Mo": 1.91, "its Cl to the face's Mo": 2.51}, "its_most_stretched_bond": "Mo–Cl, by 27%", "bader_charge_of_the_bound_molecule_e": -2.42, "binding_energy_eV": {"r²SCAN+rVV10": -5.06, "rev-vdW-DF2": -4.54, "optB88-vdW": -4.52, "spread": "0.54 eV (11%)"}, "vibrations": "calculated", "desorption": {"log10_prefactor_per_second_at_400_C": 17.6, "log10_rate_constant_per_second": {"r²SCAN+rVV10": [-30.1, -19.5, -12.7], "rev-vdW-DF2": [-25.1, -15.5, -9.5], "optB88-vdW": [-24.9, -15.4, -9.4], "spread": [5.2, 4.1, 3.3]}}}, "fastest_reaction_by_r²SCAN+rVV10_at_400_C": {"equation": "MoO₂Cl₂ → MoO₂Cl* + Cl*", "doubts": ["Some of these results are doubtful; see the notes after them."], "sort": "scission of its Mo–Cl bond", "bader_charge_of_the_gas's_atoms_at_its_end_e": -2.71, "reaction_energy_eV": {"r²SCAN+rVV10": -5.98, "rev-vdW-DF2": -5.35, "optB88-vdW": -5.3, "spread": "0.68 eV (11%)"}, "vibrations": "calculated", "notes_on_the_results": {"doubts": ["No barrier was found on the path to its product, so its rate is an upper limit.", "Its reaction energy is that of a lower form of the product, to which no way was calculated."]}}, "log10_rate_of_the_fastest_reaction_per_site_per_second": {"r²SCAN+rVV10": [4.2, 4.2, 4.1], "rev-vdW-DF2": [4.2, 4.2, 4.1], "optB88-vdW": [4.2, 4.2, 4.1], "spread": [0.0, 0.0, 0.0]}, "other_reactions": [{"equation": "MoO₂Cl₂ → MoOCl* + O* + Cl*, in which further bonds part too", "doubts": ["Some of these results are doubtful; see the notes after them."], "r²SCAN+rVV10": {"top_eV": -5.16, "reaction_energy_eV": -6.15}, "notes_on_the_results": {"doubts": ["Another proposed path, which might be lower, came to nothing in DFT.", "One of its bonds parts where no saddle was located, so its saddle is that of another stage.", "Bonds other than its own changed too, and the energies include that."]}}], "notes_on_the_results": {"doubts": ["The bound molecule has a bond far longer than in the gas (Mo–Cl, by 27%), so it's only loosely called whole.", "The single point of the bound molecule has a force of 0.18 eV/Å, where the run that made its structure had 0.02. That run had no spin, and the single point has moments."]}}, "Si₃N₄": "It isn't given here."}, "inhibitor_on_the_clean_surfaces": {"Mo(110)": {"cell": "1.12 nm², 64 atoms before the gas, 3×3 k-points and 510 eV", "whole_molecule": {"held_by": "3 bonds between its N and the face's Mo and 5 bonds between its C and the face's Mo", "shortest_distances_Å": {"its N to the face's Mo": 2.11, "its C to the face's Mo": 2.42}, "its_most_stretched_bond": "C–N, by 11%", "bader_charge_of_the_bound_molecule_e": -1.12, "binding_energy_eV": {"r²SCAN+rVV10": -2.39, "rev-vdW-DF2": -2.12, "optB88-vdW": -2.04, "spread": "0.35 eV (15%)"}, "vibrations": "calculated", "desorption": {"log10_prefactor_per_second_at_400_C": 18.2, "log10_rate_constant_per_second": {"r²SCAN+rVV10": [-4.5, 0.6, 3.8], "rev-vdW-DF2": [-1.8, 2.7, 5.5], "optB88-vdW": [-1.0, 3.3, 6.0], "spread": [3.5, 2.7, 2.2]}}}, "fastest_reaction_by_r²SCAN+rVV10_at_400_C": {"equation": "triazole → C₂H₃N₃*, with its ring open", "doubts": ["Some of these results are doubtful; see the notes after them."], "sort": "scission of its N–N bond", "lengths_at_its_top_Å": {"N–N, parting": 1.88}, "bader_charge_of_the_gas's_atoms_at_its_end_e": -1.88, "barrier_eV": {"r²SCAN+rVV10": 0.38, "rev-vdW-DF2": 0.29, "optB88-vdW": 0.28, "spread": "0.10 eV (26%)"}, "vibrations": "calculated", "log10_prefactor_per_second_at_400_C": 13.3, "notes_on_the_results": {"doubts": ["Its reaction energy is that of a lower form of the product, to which no way was calculated."]}}, "log10_rate_of_the_fastest_reaction_per_site_per_second": {"r²SCAN+rVV10": [5.4, 5.4, 5.3], "rev-vdW-DF2": [5.4, 5.4, 5.3], "optB88-vdW": [5.4, 5.4, 5.3], "spread": [0.0, 0.0, 0.0]}, "other_reactions": [{"equation": "triazole → C₂H₂N₃* + H*, by C–H scission", "doubts": ["Some of these results are doubtful; see the notes after them."], "notes_on_the_results": {"doubts": ["Its reaction energy is that of a lower form of the product, to which no way was calculated."]}}]}, "Si₃N₄": {"cell": "1.16 nm², 105 atoms before the gas, 1×1 k-points and 510 eV", "whole_molecule": {"held_by": "1 hydrogen bond between its H and the face's N and 2 hydrogen bonds between its N and the face's H", "shortest_distances_Å": {"its H to the face's N": 1.88, "its N to the face's H": 2.15}, "its_most_stretched_bond": "N–H, by 3%", "bader_charge_of_the_bound_molecule_e": -0.04, "binding_energy_eV": {"r²SCAN+rVV10": -1.09, "rev-vdW-DF2": -1.03, "optB88-vdW": -1.14, "HSE06-D3(BJ)": -1.12, "ωB97M-V": -1.11, "spread": "0.11 eV (10%)"}, "vibrations": "calculated", "desorption": {"log10_prefactor_per_second_at_400_C": 16.9, "log10_rate_constant_per_second": {"r²SCAN+rVV10": [7.7, 9.8, 11.1], "rev-vdW-DF2": [8.3, 10.2, 11.4], "optB88-vdW": [7.2, 9.4, 10.8], "HSE06-D3(BJ)": [7.3, 9.5, 10.8], "ωB97M-V": [7.5, 9.6, 10.9], "spread": [1.1, 0.8, 0.6]}}}, "fastest_reaction_by_r²SCAN+rVV10_at_400_C": {"equation": "NH₂* + triazole → C₂H₂N₃* + NH₃", "doubts": ["Some of these results are doubtful; see the notes after them."], "sort": "condensation of its N–H with the face's N–H group", "lengths_at_its_top_Å": {"N–H, parting": 2.97, "H–N, forming": 1.01, "Si–N, forming": 1.86}, "barrier_eV": {"r²SCAN+rVV10": 1.41, "rev-vdW-DF2": 1.33, "optB88-vdW": 1.35, "HSE06-D3(BJ)": 1.44, "ωB97M-V": 1.42, "spread": "0.11 eV (8%)"}, "desorption_barrier_of_the_by_product_eV": {"r²SCAN+rVV10": 0.46, "rev-vdW-DF2": 0.43, "optB88-vdW": 0.48, "HSE06-D3(BJ)": 0.46, "ωB97M-V": 0.48, "spread": "0.05 eV (11%)"}, "vibrations": "calculated", "log10_prefactor_per_second_at_400_C": 12.4, "notes_on_the_results": {"doubts": ["Another proposed path, which might be lower, came to nothing in DFT."]}}, "log10_rate_of_the_fastest_reaction_per_site_per_second": {"r²SCAN+rVV10": [-3.6, -2.7, -2.0], "rev-vdW-DF2": [-3.3, -2.5, -1.9], "optB88-vdW": [-2.4, -1.8, -1.3], "HSE06-D3(BJ)": [-3.5, -2.6, -2.0], "ωB97M-V": [-3.4, -2.5, -1.9], "spread": [1.2, 0.9, 0.7]}, "other_reactions": [{"equation": "triazole → C₂H₂N₃* + H*, by N–H scission, opening one of the face's Si–N bonds", "doubts": ["Some of these results are doubtful; see the notes after them."], "notes_on_the_results": {"doubts": ["At 400 °C its product mostly falls back.", "Its top has no imaginary vibration among the atoms that were moved, so it's very flat, or needs more of the face to move.", "A path with a saddle 0.12 eV lower was passed over, for its poorer product or its other stages."]}}]}}, "inhibitor_layers": {"Mo(110)": {"form": "a layer of C₂H₃N₃ from triazole, held by N–Mo and C–Mo bonds (triazole → C₂H₃N₃*)", "molecules_in_the_cell": 4, "molecules_per_nm2": 2.6, "height_Å": 2.8, "bonds_to_the_face": {"C–Mo": {"for_each_molecule": 3.2, "mean_Å": 2.44}, "N–Mo": {"for_each_molecule": 6.2, "mean_Å": 2.14}}, "share_of_the_face_hidden_from_above": 0.7, "widest_opening_from_above_Å": 2.4, "widest_opening_with_one_missing_Å": 5.6, "energy_of_adding_the_first_eV": {"r²SCAN+rVV10": -4.88, "rev-vdW-DF2": -4.53, "optB88-vdW": -4.46, "spread": "0.42 eV (9%)"}}, "Si₃N₄": {"form": "a layer of C₂H₂N₃ from triazole, held by N–Si bonds, in place of some of the face's NH₂ (triazole + NH₂* → C₂H₂N₃* + NH₃)", "molecules_in_the_cell": 4, "molecules_per_nm2": 3.4, "height_Å": 2.7, "bonds_to_the_face": {"N–Si": {"for_each_molecule": 1.0, "mean_Å": 1.78}}, "hydrogen_bonds": {"the face's N–H to its N": {"for_each_molecule": 1.2, "mean_Å": 2.07}}, "share_of_the_face_hidden_from_above": 0.63, "widest_opening_from_above_Å": 3.5, "widest_opening_with_one_missing_Å": 4.9, "face's_protons_left_in_the_cell": {"N–H": 7}, "energy_of_adding_the_first_eV": {"r²SCAN+rVV10": -0.5, "rev-vdW-DF2": -0.5, "optB88-vdW": -0.57, "HSE06-D3(BJ)": -0.56, "ωB97M-V": -0.54, "spread": "0.07 eV (14%)"}, "loss_by_heat": {"equation": "C₂H₂N₃* + H* → triazole", "doubts": ["Some of these results are doubtful; see the notes after them."], "top_eV": {"r²SCAN+rVV10": 1.73, "rev-vdW-DF2": 1.68, "optB88-vdW": 1.72, "HSE06-D3(BJ)": 1.77, "ωB97M-V": 1.8, "spread": "0.12 eV (7%)"}, "note": "In r²SCAN+rVV10 its top is crossed far faster than this, and the rate is set by the escape of what leaves.", "reaction_energy_with_the_by_product_adsorbed_eV": {"r²SCAN+rVV10": 1.72, "rev-vdW-DF2": 1.67, "optB88-vdW": 1.7, "HSE06-D3(BJ)": 1.74, "ωB97M-V": 1.73, "spread": "0.07 eV (4%)"}, "reaction_energy_with_the_by_product_in_the_gas_eV": {"r²SCAN+rVV10": 3.76, "rev-vdW-DF2": 3.52, "optB88-vdW": 3.67, "HSE06-D3(BJ)": 3.88, "ωB97M-V": 3.84, "spread": "0.36 eV (10%)"}, "vibrations": "calculated", "log10_rate_per_molecule_per_second": {"r²SCAN+rVV10": [-17.7, -9.9, -4.9], "rev-vdW-DF2": [-15.4, -8.0, -3.4], "optB88-vdW": [-16.8, -9.1, -4.3], "HSE06-D3(BJ)": [-18.8, -10.7, -5.6], "ωB97M-V": [-18.4, -10.4, -5.4], "spread": [3.4, 2.7, 2.2]}, "notes_on_the_results": {"doubts": ["A stretch of its way has no located saddle, and a higher one may lie there.", "The layer is crowded, in that its weakest molecule gains 0.5 eV less than a lone one in r²SCAN+rVV10. Any one molecule's loss can relieve that, so a fast loss may only thin the layer."]}}, "loss_by_H₂": {"equation": "C₂H₂N₃* + H₂ → triazole + H*", "doubts": ["Some of these results are doubtful; see the notes after them."], "top_eV": {"r²SCAN+rVV10": 3.04, "rev-vdW-DF2": 2.78, "optB88-vdW": 2.8, "HSE06-D3(BJ)": 3.08, "ωB97M-V": 3.21, "spread": "0.43 eV (14%)"}, "reaction_energy_with_the_by_product_in_the_gas_eV": {"r²SCAN+rVV10": 0.89, "rev-vdW-DF2": 0.81, "optB88-vdW": 0.95, "HSE06-D3(BJ)": 0.88, "ωB97M-V": 0.93, "spread": "0.14 eV (16%)"}, "vibrations": "calculated", "log10_rate_per_molecule_per_second": {"r²SCAN+rVV10": [-23.5, -17.0, -12.9], "rev-vdW-DF2": [-21.0, -15.1, -11.3], "optB88-vdW": [-21.2, -15.3, -11.4], "HSE06-D3(BJ)": [-23.9, -17.3, -13.1], "ωB97M-V": [-25.1, -18.3, -13.9], "spread": [4.1, 3.2, 2.6]}, "notes_on_the_results": {"doubts": ["The layer is crowded, in that its weakest molecule gains 0.5 eV less than a lone one in r²SCAN+rVV10. Any one molecule's loss can relieve that, so a fast loss may only thin the layer."]}}, "notes_on_the_results": {"doubts": ["By r²SCAN+rVV10 this form wouldn't be taken up in 100 s at 100 Pa and then stay for a second, between 100 and 300 °C, so the layer may not form."]}}}, "precursor_on_a_full_layer": {"Mo(110)": {"cell": "1.54 nm², with 120 atoms in the slab and its layer, 2×2 k-points and a cutoff of 540 eV", "not_searched": ["No further reaction was searched, since in the learned potential the precursor reacts freely with the face itself."], "whole_molecule": {"held_by": "bonding of its Mo to an inhibitor's N, bonding of its O to the face's Mo and bonding of its Mo to the face's Mo", "shortest_distances_Å": {"its Mo to the face's Mo": 2.84, "its O to the face's Mo": 2.05, "its Mo to an inhibitor's N": 2.09}, "height_of_its_Mo_above_the_undisturbed_layer's_highest_heavy_atom_Å": 0.6, "bader_charge_of_the_bound_molecule_e": -0.89, "binding_energy_eV": {"r²SCAN+rVV10": -2.82, "rev-vdW-DF2": -2.46, "optB88-vdW": -2.56, "spread": "0.36 eV (13%)"}, "vibrations": "estimated", "desorption": {"log10_prefactor_per_second_at_400_C": 18.2, "log10_rate_constant_per_second": {"r²SCAN+rVV10": [-7.9, -2.1, 1.6], "rev-vdW-DF2": [-4.5, 0.6, 3.8], "optB88-vdW": [-5.5, -0.2, 3.2], "spread": [3.4, 2.7, 2.2]}}}, "fastest_reaction_by_r²SCAN+rVV10_at_400_C": {"equation": "MoO₂Cl₂ → MoO₂Cl* + Cl*", "doubts": ["Some of these results are doubtful; see the notes after them."], "sort": "scission of its Mo–Cl bond", "lengths_at_its_top_Å": {"Mo–Cl, parting": 3.42}, "barrier_eV": {"r²SCAN+rVV10": 1.35, "rev-vdW-DF2": 1.29, "optB88-vdW": 1.34, "spread": "0.06 eV (4%)"}, "top_eV": {"r²SCAN+rVV10": -1.47, "rev-vdW-DF2": -1.17, "optB88-vdW": -1.22, "spread": "0.30 eV (20%)"}, "reaction_energy_eV": {"r²SCAN+rVV10": -2.97, "rev-vdW-DF2": -2.65, "optB88-vdW": -2.66, "spread": "0.32 eV (11%)"}, "vibrations": "from the clean face and estimated", "log10_prefactor_per_second_at_400_C": 13.2, "notes_on_the_results": {"doubts": ["By r²SCAN+rVV10 at 400 °C its product mostly falls back, so its rate rests on the assumed further step, and would be higher if that is quicker."]}}, "log10_rate_of_the_fastest_reaction_per_site_per_second": {"r²SCAN+rVV10": [-0.3, 1.1, 0.9], "rev-vdW-DF2": [0.2, 1.4, 1.0], "optB88-vdW": [-0.2, 0.7, 0.5], "spread": [0.5, 0.7, 0.5]}}, "Si₃N₄": {"note": "These take the layer as given, though r²SCAN+rVV10 doesn't show it to stay at 250 or 400 or 550 °C.", "cell": "1.16 nm², with 121 atoms in the slab and its layer, 1×1 k-points and a cutoff of 540 eV", "doubts": ["Some of these results are doubtful; see the notes after them."], "whole_molecule": {"held_by": "bonding of its Mo to an inhibitor's N and hydrogen bonding of its O to the face's H", "shortest_distances_Å": {"its O to the face's H": 2.24, "its Mo to an inhibitor's N": 2.29}, "height_of_its_Mo_above_the_undisturbed_layer's_highest_heavy_atom_Å": -0.2, "bader_charge_of_the_bound_molecule_e": -0.14, "binding_energy_eV": {"r²SCAN+rVV10": -1.27, "rev-vdW-DF2": -1.09, "optB88-vdW": -1.29, "HSE06-D3(BJ)": -1.33, "ωB97M-V": -1.31, "spread": "0.24 eV (19%)"}, "vibrations": "estimated", "desorption": {"log10_prefactor_per_second_at_400_C": 17.7, "log10_rate_constant_per_second": {"r²SCAN+rVV10": [5.6, 8.3, 10.0], "rev-vdW-DF2": [7.3, 9.7, 11.1], "optB88-vdW": [5.4, 8.2, 9.9], "HSE06-D3(BJ)": [5.0, 7.9, 9.6], "ωB97M-V": [5.2, 8.0, 9.8], "spread": [2.3, 1.8, 1.5]}}}, "fastest_reaction_by_r²SCAN+rVV10_at_400_C": {"equation": "N–H* + MoO₂Cl₂ → N–MoO₂Cl* + HCl", "doubts": ["Some of these results are doubtful; see the notes after them."], "sort": "exchange of its Cl with the face's N–H", "lengths_at_its_top_Å": {"N–H, parting": 1.53, "Mo–Cl, parting": 2.84, "Mo–N, forming": 2.16}, "barrier_eV": {"r²SCAN+rVV10": 1.72, "rev-vdW-DF2": 1.69, "optB88-vdW": 1.73, "HSE06-D3(BJ)": 1.73, "ωB97M-V": 1.81, "spread": "0.12 eV (7%)"}, "top_eV": {"r²SCAN+rVV10": 0.45, "rev-vdW-DF2": 0.6, "optB88-vdW": 0.45, "HSE06-D3(BJ)": 0.4, "ωB97M-V": 0.5, "spread": "0.20 eV (44%)"}, "reaction_energy_with_the_by_product_in_the_gas_eV": {"r²SCAN+rVV10": 0.65, "rev-vdW-DF2": 0.75, "optB88-vdW": 0.65, "HSE06-D3(BJ)": 0.52, "ωB97M-V": 0.58, "spread": "0.23 eV (35%)"}, "desorption_barrier_of_the_by_product_eV": {"r²SCAN+rVV10": 0.84, "rev-vdW-DF2": 0.77, "optB88-vdW": 0.82, "HSE06-D3(BJ)": 0.82, "ωB97M-V": 0.69, "spread": "0.15 eV (18%)"}, "vibrations": "calculated and estimated", "log10_prefactor_per_second_at_400_C": 13.2, "notes_on_the_results": {"doubts": ["Other bonds changed too, or an inhibitor was pushed up, and the energies include that."]}}, "log10_rate_of_the_fastest_reaction_per_site_per_second": {"r²SCAN+rVV10": [-4.8, -3.9, -3.2], "rev-vdW-DF2": [-6.2, -5.0, -4.1], "optB88-vdW": [-4.8, -3.8, -3.2], "HSE06-D3(BJ)": [-4.3, -3.5, -2.9], "ωB97M-V": [-5.2, -4.2, -3.5], "spread": [1.9, 1.5, 1.2]}, "other_reactions": [{"equation": "[C₂H₂N₃]* + MoO₂Cl₂ → Cl* + [C₂H₂N₃]MoO₂Cl, where the inhibitor's group is in square brackets", "doubts": ["Some of these results are doubtful; see the notes after them."], "r²SCAN+rVV10": {"top_eV": 0.57, "reaction_energy_with_the_by_product_in_the_gas_eV": 0.4}, "notes_on_the_results": {"doubts": ["Its saddle wasn't followed down to the reactants and the products.", "Its saddle is so flat that the precursor's and the reacting atoms' vibrations show no unstable mode, so it may be only a shoulder."]}}], "notes_on_the_results": {"doubts": ["D3's coefficients for Mo switch near these structures, by a step of about 0.11 eV for each such atom, so HSE06-D3(BJ)'s values are less sure."]}}}, "precursor_on_a_layer_with_one_molecule_missing": {"Mo(110)": {"cell": "1.54 nm², with 112 atoms in the slab and its layer, 2×2 k-points and a cutoff of 540 eV", "not_searched": ["No further reaction was searched, since in the learned potential the precursor reacts freely with the face itself."], "whole_molecule": {"held_by": "bonding of its Mo to the face's Mo, bonding of its O to the face's Mo and bonding of its Cl to the face's Mo", "shortest_distances_Å": {"its O to the face's Mo": 2.05, "its Mo to the face's Mo": 2.35}, "height_of_its_Mo_above_the_undisturbed_layer's_highest_heavy_atom_Å": -0.3, "bader_charge_of_the_bound_molecule_e": -2.47, "binding_energy_eV": {"r²SCAN+rVV10": -5.19, "rev-vdW-DF2": -4.64, "optB88-vdW": -4.61, "spread": "0.58 eV (11%)"}, "vibrations": "estimated", "desorption": {"log10_prefactor_per_second_at_400_C": 18.2, "log10_rate_constant_per_second": {"r²SCAN+rVV10": [-30.8, -19.9, -13.0], "rev-vdW-DF2": [-25.5, -15.7, -9.6], "optB88-vdW": [-25.2, -15.5, -9.4], "spread": [5.6, 4.4, 3.6]}}}, "fastest_reaction_by_r²SCAN+rVV10_at_400_C": {"equation": "MoO₂Cl₂ → MoO₂Cl* + Cl*", "doubts": ["Some of these results are doubtful; see the notes after them."], "sort": "scission of its Mo–Cl bond", "reaction_energy_eV": {"r²SCAN+rVV10": -5.2, "rev-vdW-DF2": -4.61, "optB88-vdW": -4.61, "spread": "0.59 eV (11%)"}, "vibrations": "from the clean face and estimated", "notes_on_the_results": {"doubts": ["No barrier was found on the path to its product, so its rate is an upper limit.", "That nothing hinders its way from the gas is the learned potential's finding alone."]}}, "log10_rate_of_the_fastest_reaction_per_site_per_second": {"r²SCAN+rVV10": [4.2, 4.2, 4.1], "rev-vdW-DF2": [4.2, 4.2, 4.1], "optB88-vdW": [4.2, 4.2, 4.1], "spread": [0.0, 0.0, 0.0]}, "other_reactions": [{"equation": "MoO₂Cl₂ → its products* (Mo–Cl parted)", "doubts": ["Some of these results are doubtful; see the notes after them."], "r²SCAN+rVV10": {"reaction_energy_eV": -5.38}, "notes_on_the_results": {"doubts": ["No barrier was found.", "That nothing hinders its way from the gas is the learned potential's finding alone."]}}]}, "Si₃N₄": {"note": "These take the layer as given, though r²SCAN+rVV10 doesn't show it to stay at 250 or 400 or 550 °C.", "cell": "1.16 nm², with 117 atoms in the slab and its layer, 1×1 k-points and a cutoff of 540 eV", "whole_molecule": {"held_by": "bonding of its Mo to an inhibitor's N", "shortest_distances_Å": {"its Mo to an inhibitor's N": 2.39}, "height_of_its_Mo_above_the_undisturbed_layer's_highest_heavy_atom_Å": 0.5, "bader_charge_of_the_bound_molecule_e": -0.13, "binding_energy_eV": {"r²SCAN+rVV10": -1.45, "rev-vdW-DF2": -1.24, "optB88-vdW": -1.43, "HSE06-D3(BJ)": -1.44, "ωB97M-V": -1.57, "spread": "0.33 eV (23%)"}, "vibrations": "estimated", "desorption": {"log10_prefactor_per_second_at_400_C": 18.1, "log10_rate_constant_per_second": {"r²SCAN+rVV10": [4.0, 7.2, 9.2], "rev-vdW-DF2": [6.0, 8.7, 10.4], "optB88-vdW": [4.2, 7.3, 9.3], "HSE06-D3(BJ)": [4.1, 7.2, 9.2], "ωB97M-V": [2.8, 6.2, 8.4], "spread": [3.2, 2.5, 2.0]}}}, "fastest_reaction_by_r²SCAN+rVV10_at_400_C": {"equation": "N–H* + MoO₂Cl₂ → N–MoO₂Cl* + HCl", "doubts": ["Some of these results are doubtful; see the notes after them."], "sort": "exchange of its Cl with the face's N–H", "lengths_at_its_top_Å": {"N–H, parting": 1.38, "Mo–Cl, parting": 3.48, "Mo–N, forming": 1.83}, "barrier_eV": {"r²SCAN+rVV10": 1.71, "rev-vdW-DF2": 1.65, "optB88-vdW": 1.69, "HSE06-D3(BJ)": 1.49, "ωB97M-V": 2.02, "spread": "0.53 eV (31%)"}, "top_eV": {"r²SCAN+rVV10": 0.26, "rev-vdW-DF2": 0.4, "optB88-vdW": 0.26, "HSE06-D3(BJ)": 0.05, "ωB97M-V": 0.44, "spread": "0.39 eV (150%)"}, "reaction_energy_with_the_by_product_in_the_gas_eV": {"r²SCAN+rVV10": 0.47, "rev-vdW-DF2": 0.51, "optB88-vdW": 0.41, "HSE06-D3(BJ)": 0.14, "ωB97M-V": 0.48, "spread": "0.37 eV (79%)"}, "desorption_barrier_of_the_by_product_eV": {"r²SCAN+rVV10": 0.3, "rev-vdW-DF2": 0.24, "optB88-vdW": 0.31, "HSE06-D3(BJ)": 0.29, "ωB97M-V": 0.29, "spread": "0.07 eV (23%)"}, "vibrations": "calculated and estimated", "log10_prefactor_per_second_at_400_C": 13.2, "notes_on_the_results": {"doubts": ["Other bonds changed too, or an inhibitor was pushed up, and the energies include that."]}}, "log10_rate_of_the_fastest_reaction_per_site_per_second": {"r²SCAN+rVV10": [-3.5, -2.6, -2.3], "rev-vdW-DF2": [-4.5, -3.7, -3.2], "optB88-vdW": [-3.4, -2.6, -2.3], "HSE06-D3(BJ)": [-1.4, -1.0, -1.0], "ωB97M-V": [-6.2, -4.0, -3.4], "spread": [4.8, 3.0, 2.4]}, "other_reactions": [{"equation": "[C₂H₂N₃]* + MoO₂Cl₂ → Cl* + [C₂H₂N₃]MoO₂Cl, where the inhibitor's group is in square brackets", "r²SCAN+rVV10": {"top_eV": 1.38, "reaction_energy_with_the_by_product_in_the_gas_eV": 0.37}}]}}, "comparison": {"about": "These are calculated steps on ideal slabs, and no forecast of whether or where a film grows, even where the methods agree. A rule that we built on such steps called 22 of 50 published cases of selective deposition rightly (44%), where always saying “no selectivity” gets 25. What follows comes from the same states as the rates above. The precursor's uptake is how often an empty site gains it for at least a second. Where the bound molecule stays that long, every collision is assumed to count, less any that a calculated saddle before that state turns back. Otherwise it's the collisions times the chance of its likeliest reaction that leaves its central atom there. It has a range where a product can fall back or carry that atom off, or where the whole molecule, if it ignored its neighbours, would fill most sites but leaves within a second, as the further step that uses that state up takes a second or no time. Where r²SCAN+rVV10 has a by-product leave within that second, its calculated exit is the further step, and gives no range. By our own criterion the inhibitor stays where a lone molecule takes the layer's form within 100 s at 100 Pa, and then can't return to the gas within a second. A form that loses an H to a metal, or an acidic one to a bare metallic nitride's N or a metal's adsorbed O (whose hop to the metal is assumed), stays instead unless it's over 0.2 eV uphill in free energy, with that H adsorbed or gone as H₂ at 0.1 Pa, and always where we lack the H's energy. The layer is then taken to be complete, unless heat removes one of its molecules, or takes one over the top of a scission on a metal (other than a β hydrogen's), within a second, which may only thin it, and the precursor then has no rate. Nor has it where a form that wouldn't last crosses such a top, or loses one of two fragments other than H, sooner than it returns to the gas. Otherwise, where no form stays the surface is taken to be clean, though a few molecules may still break there, and where only another form does, whose layer wasn't calculated, the precursor has no rate. A layer is full by our own cut-off on what a further molecule gains, and a missing molecule's site is as it was before the inhibitor came. Further bonds, cross-links and reactions of a molecule's leftover ligands are left out, and only a few sorts of loss were searched. A form that has given off a by-product is assumed not to return, though on a hydroxylated oxide it might, by taking a neighbouring OH's proton.", "the_inhibitor's_fate": {"Mo(110)": {"note": "These leave out its decomposition, which has no calculated rate.", "r²SCAN+rVV10": ["stays unless it decomposes", "stays unless it decomposes", "stays unless it decomposes"], "rev-vdW-DF2": ["stays unless it decomposes", "stays unless it decomposes", "stays unless it decomposes"], "optB88-vdW": ["stays unless it decomposes", "stays unless it decomposes", "stays unless it decomposes"]}, "Si₃N₄": {"r²SCAN+rVV10": ["reacts too slowly to stay", "reacts too slowly to stay", "reacts too slowly to stay"], "rev-vdW-DF2": ["reacts too slowly to stay", "reacts too slowly to stay", "stays"], "optB88-vdW": ["reacts too slowly to stay", "stays", "stays"], "HSE06-D3(BJ)": ["reacts too slowly to stay", "reacts too slowly to stay", "stays"], "ωB97M-V": ["reacts too slowly to stay", "reacts too slowly to stay", "stays"]}}, "at_400_C": {"the inhibitor": "By r²SCAN+rVV10, on Mo(110) the inhibitor stays unless it decomposes, and on Si₃N₄ it reacts too slowly to stay. On Mo(110) one more molecule would still lower the free energy, by about 0.6 eV, so a real layer may be denser, and may block better. On Mo(110) no rate is given for the layer's loss by heat or H₂. On Si₃N₄ the inhibitor would react in about 10^2.7 s, so a longer dose or a slightly lower barrier would leave some of it. By optB88-vdW, on Si₃N₄ it stays. The film's own surface is like Mo(110), so in this model further doses of the inhibitor would fare on the film as they do there."}}, "run_times": {"about": "Measured hours of all the calculations that this pair draws on, most of which other records share. A card is a GPU.", "programs": ["dft", "dft", "PET-MAD-S 1.6.0", "simple-dftd3 1.7"], "r²SCAN+rVV10": {"core_hours": 701.99}, "rev-vdW-DF2": {"core_hours": 82.31}, "optB88-vdW": {"core_hours": 81.78}, "HSE06-D3(BJ)": {"core_hours": 29.8, "card_hours": 0.01}, "ωB97M-V": {"core_hours": 106.62, "card_hours": 0.01}, "searches, and other runs": {"core_hours": 366.89, "card_hours": 0.24}}}